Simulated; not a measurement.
{"formula": "Ba3SnN", "space_group": "P6_3/mmc", "property": "Mössbauer parameters", "of": {"nucleus": "119Sn"}, "method": {"name": "r²SCAN+rVV10", "program": "dft", "known_error": "In our tests its isomer shifts missed 27 measured ones by 0.12 mm/s on average, and its splittings were typically a quarter off, and too large for tin(II)."}, "notes": ["The parameters are for atoms at rest. Velocities are for the γ ray of 23.87 keV. The splitting has the sign of eQVzz, for the excited level's tabulated quadrupole moment Q of −132 mb (Stone, IAEA, INDC(NDS)-0833, 2021).", "The hyperfine field rests on the calculated magnetic order, leaves out its orbital and dipolar parts, and isn't given as a value. At Sb in Pd₂MnSb it was 15% too large (Phys. Rev. C 13, OSTI 7362589).", "The isomer shift is against CaSnO₃ or SnO₂, from the density at the nucleus by a straight line that is fitted to the measured shifts of 27 sites. How well it ranks similar crystals hasn't been tested.", "Spin–orbit coupling is left out, which can move the gradients at and beside Sn. In our tests it moved some heavy elements' by next to nothing, and Bi's in Bi₂Se₃ by over half.", "The gradients are those of the magnetic state, whose order, uneven filling of the orbitals or slight distortion can give a site a gradient or an asymmetry that the structure's symmetry forbids."], "caution": "The crystal's structure or ground state is in some doubt; see the notes after the results.", "values": {"sites": {"Sn": {"isomer_shift_mm_per_s": 2.06, "quadrupole_splitting_mm_per_s": -0.34, "Vzz_1e21_V_per_m2": 4.11, "asymmetry": 0, "Vzz_axis": "along c", "contact_hyperfine_field_T": null}}}, "structure": {"cell": {"a": 7.641, "c": 6.657}, "sites": [["Ba", "6h", 0.8417, 0.6834, 0.25], ["Sn", "2c", "1/3", "2/3", 0.25], ["N", "2a", 0, 0, 0]], "relaxed_in": "r²SCAN+rVV10", "starting_structure": "a calculated one, made by putting other elements into a structure from the Materials Project or the Crystallography Open Database and relaxing it with the learned potential PET-OMat"}, "ground_state": {"method": "r²SCAN+rVV10", "program": "dft", "energy_above_hull_meV_per_atom": 13, "magnetic_order": "ferromagnetic"}, "notes_on_the_results": {"notes": ["At Sn the calculation gives a contact hyperfine field of −9.4 T, counted as positive along the crystal's net spin moment.", "By Löwdin's projections, Sn's valence shell holds 1.47 s and 3.04 p electrons, of which the p orbital along the axis of Vzz holds 1.02 electrons, and the two across it 1.01 each on average. These counts move charge from anions to cations, so they compare only between sites with like neighbours, and to about 0.03 electron. In our tests an imbalance of under 0.2 electron followed the gradient poorly. In a few test crystals an s electron was worth about +3.6 mm/s of shift, and a p electron −0.4.", "The remaining notes are on the crystal's structure and ground state.", "DFT often gives a metal weak moments that the real one lacks, so this one's may not be real."]}, "run_times": {"this_property": ["r²SCAN+rVV10 single point with electric field gradients, 2 runs (10 atoms, spin-polarised): 48 s (810 k-points) and 70 s (1,573 k-points) on 16 vCPUs (AMD EPYC).", "r²SCAN+rVV10 single point (10 atoms, 384 k-points, spin-polarised): 43 s on 16 vCPUs (AMD EPYC).", "Together these used 43 vCPU-minutes."]}}